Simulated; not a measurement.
{"formula": "MnPd8Al2", "space_group": "C2/m", "property": "orbital make-up of the electronic states", "method": {"name": "r²SCAN, with Löwdin's projections of the states", "program": "our DFT code", "known_error": "In our tests on 61 crystals, our DFT code and VASP agreed within 0.05 eV on a centre and 1 point on a share nine times in ten, but another choice of orbitals often changes a share by 10 to 60% of itself, and typically moves a centre by 0.1 eV, or by 0.3 for an early metal's d and 0.7 for a metal's p."}, "notes": ["Our DFT code projects the states on free atoms' orbitals, made orthogonal by Löwdin's method, and our own script averages over energy, so counts and shares are approximate.", "A shell's centre is the mean energy of the middle 80% of its filled states, over all its element's atoms, and its marks are the means around their 10% and 90% points. Its count includes its share of the bonds, so a formally empty shell has one too.", "Energies are from the Fermi level, and states are counted down to −12 eV, or −17 for Al 3p. A shell may have gaps between its marks, so its centre is a mean and needn't be a level. Weight in a distant band can pull a mark far out, and the centre too.", "Densities of states are of both spins, and are converged to about 5%, except beside narrow peaks and in dips. Those at the Fermi level are averaged over about 0.1 eV, so beside a steep edge they take in its tail.", "The rest of the states lies in shells that aren't named, such as most elements' outer s, or in no orbital, as between the atoms. Most metals' empty p shells aren't projected on, so their neighbours' counts and shares take in part of that weight.", "The remaining notes are on the crystal's structure and ground state.", "r²SCAN can give a metal moments that are too large, or that the real one lacks, and can choose the wrong order."], "values": {"filled_shells": {"Mn 3d": {"electrons_per_atom": 5.4, "centre_eV": -3.15, "lower_mark_eV": -4.8, "upper_mark_eV": -1.4}, "Pd 4d": {"electrons_per_atom": 9.4, "centre_eV": -2.9, "lower_mark_eV": -4.9, "upper_mark_eV": -1.0}, "Al 3p": {"electrons_per_atom": 2.0, "centre_eV": -4.01, "lower_mark_eV": -6.4, "upper_mark_eV": -0.9}}, "states_at_the_fermi_level_per_eV_per_atom": 0.38, "mean_states_per_eV_per_atom_in_ranges_from_the_fermi_level": {"−1.5 to 0 eV": 1.03, "−0.3 to 0 eV": 0.44, "0 to 0.3 eV": 0.34, "0 to 1.5 eV": 0.34}, "shares_at_the_fermi_level_percent": {"Pd 4d": 54, "Al 3p": 15, "Mn 3d": 5, "the rest": 27}, "states_at_the_fermi_level_per_eV_per_atom_of_its_element": {"Mn 3d": 0.19, "Pd 4d": 0.28, "Al 3p": 0.31}}, "structure": {"cell": {"a": 13.531, "b": 4.057, "c": 6.243, "beta": 109.61}, "sites": [["Mn", "2a", 0, 0, 0], ["Pd", "4i", 0.1051, 0, 0.4675], ["Pd", "4i", 0.1777, 0, 0.9301], ["Pd", "4i", 0.3473, 0, 0.7842], ["Pd", "4i", 0.4585, 0, 0.27], ["Al", "4i", 0.2812, 0, 0.3438]], "relaxed_in": "r²SCAN", "starting_structure": "a calculated one from the Alexandria database"}, "ground_state": {"method": "r²SCAN", "program": "our DFT code", "energy_above_hull_meV_per_atom": 24, "magnetic_order": "antiferromagnetic"}, "notes_on_the_results": {"notes": ["Within 1.5 eV of the Fermi level the density of states, per eV and atom and averaged over about 0.1 eV, is highest (1.83) at the lower end of that range. Within 1.5 eV of the Fermi level it is lowest (0.32) at +0.35 eV."]}, "run_times": {"this_property": ["Our DFT code, r²SCAN single point with density of states (22 atoms, 9×9×9 k-mesh, 17×17×17 k-mesh for the density of states, spin-polarised): 11 min on 16 vCPUs (AMD EPYC)."]}}